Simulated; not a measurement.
{"formula": "KCuMnCl5", "space_group": "C2/c", "property": "Bader charges", "method": {"name": "r²SCAN+U+rVV10 (U = 1.7 eV on Mn), with Bader's analysis of the density", "program": "our DFT code", "known_error": "In our tests on over 100 crystals, our DFT code's and VASP's mean charges of an element differed by 0.01 e in the median, and by about 0.3 e at most, in perchlorates, where our DFT code's match a calculation with all the electrons."}, "notes": ["Sites are numbered by element in the order of the structure's list, and are given only where an element's atoms differ by 0.05 e or more.", "A Bader charge is not an oxidation state: in a salt it's usually smaller, and in an alloy it also counts how the atoms share the space.", "Our own script averages the atoms' charges, and gives any maximum of the density on a bond between two like atoms of a non-metal or metalloid to those atoms.", "The remaining notes are on the crystal's structure and ground state.", "r²SCAN binds monovalent Cu in halides too weakly against divalent Cu and the metal, by 0.3 to 0.5 eV for each Cu atom in our tests against measurement. So it makes the real CuCl, CuBr and CuI unstable, and halides with less Cu too stable.", "r²SCAN+U+rVV10 can choose the wrong magnetic order, or give one to a crystal that really has none."], "caution": "The crystal's structure or ground state is in some doubt; see the notes after the results.", "values": {"mean_charges_e": {"K": 0.87, "Cu": 0.97, "Mn": 1.49, "Cl": -0.67}, "charges_of_unlike_sites_e": {"Cl1": -0.71, "Cl2": -0.66, "Cl3": -0.64}, "mean_basin_volumes_Å3": {"K": 20.9, "Cu": 13.7, "Mn": 11.0, "Cl": 30.2}}, "structure": {"cell": {"a": 7.848, "b": 11.712, "c": 9.15, "beta": 110.86}, "sites": [["K", "4e", 0, 0.333, 0.25], ["Cu", "4e", 0, 0.6742, 0.25], ["Mn", "4a", 0, 0, 0], ["Cl", "4e", 0, 0.0708, 0.25], ["Cl", "8f", 0.0816, 0.2061, 0.5934], ["Cl", "8f", 0.1687, 0.4473, 0.9368]], "relaxed_in": "r²SCAN+U+rVV10 (U = 1.7 eV on Mn)", "starting_structure": "a calculated one from the Alexandria database"}, "ground_state": {"method": "r²SCAN+U+rVV10", "program": "our DFT code", "energy_above_hull_meV_per_atom": 53, "magnetic_order": "ferrimagnetic"}, "notes_on_the_results": {"notes": ["The remaining notes are on the crystal's structure and ground state.", "The gap depends on the magnetic order: on the k-points of the final runs in r²SCAN+U+rVV10, an order with opposed spins at +4.8 meV per Cu or Mn atom has a gap of about 0.5 eV, where the given order has none.", "The crystal has moments on Cu, which has no U, and in our tests on such compounds so narrow a gap in r²SCAN+U+rVV10 was typically a seventh of HSE06's."]}, "run_times": {"this_property": ["Our DFT code, r²SCAN+U+rVV10 single point with Bader charges (16 atoms, 240 k-points, spin-polarised): 2.5 min on 16 vCPUs (Intel Xeon)."]}}